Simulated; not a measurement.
{"material": "amorphous Si₀.₈Hf₀.₂O₁.₇₁N₀.₁₉ on GaN", "family": "amorphous insulators on GaN and silicon carbide", "design": {"channel": "GaN", "host": "Si", "guest": "Hf", "share": 0.2, "nitrogen": 0.1}, "what": "one periodic stack of amorphous Si₀.₈Hf₀.₂O₁.₇₁N₀.₁₉ and GaN(0001), with two interfaces", "formula": "Ga120Hf8H18N128O77Si32", "method": "Quenched from the melt with the learned potential PET-MAD, and partly relaxed in r²SCAN with the channel's inner planes held. The barriers use this stack's line-up, HSE06 edges for the channel, and dielectric-dependent PBE0 edges for the vibrating glass. The channel is two mirrored halves, whose backs are capped with hydrogen and face each other across a gap.", "check_against_measurements": {"summary": "Barriers for holes were compared with 18 photoemission values from three groups, mostly of simple oxides on GaN. A change of insulator within one group's values was 0.63 eV off, against 1.03 eV for predicting no change, but among the metal oxides alone it was hardly better than predicting no change. Barriers for electrons failed the same check (1.6 eV off, no better than no change), and oxynitrides, the interface's own dipole and the other properties are unchecked.", "properties": {"barrier for holes": {"bar": "missed, with an error in a change of 0.63 eV, where 0.5 was allowed and predicting no change gives 1.03", "least_change_taken_as_resolved": "0.65 eV"}}, "failed": {"barrier for electrons": "an error in a change of 1.63 eV, against a bar of 0.50 and 1.60 for predicting no change"}}, "known_limit": "Against 12 measured cases on GaN and SiC, ten of this method's conduction edges were within about 0.8 eV, as often high as low. MgO's was about 3 eV too low, and that of an oxide of Al and Ti 1.5 eV too high. So a change in the barrier for electrons between insulators was no better than predicting none.", "caveats": ["By our own rule, a cell is partly crystallised if its cations' strongest Bragg peak is over half a perfect crystal's. Glassy ones have 0.15 to 0.4 of it, and some lie between.", "The hybrid's gaps of these glasses can miss those of real films by about 2 eV either way. Silica's is 9.9 eV against a measured 8.9 (Afanas'ev and Stesmans, 2000), and MgO's barriers on GaN are 2.3 eV for holes and 0.1 for electrons, against a measured 1.2 and 2.8 (Supardan and colleagues, 2019)."], "against_photoemission": "This very pair wasn't compared. In the check's SiO₂ on GaN, the barrier for holes is within 0.1 eV of the median of 2 series of measurements (whose values span 1.2 eV). Nitrogen moves the valence edge, and this design may miss by another amount.", "quench_ps": 13.8, "partly_crystallised": false, "strongest_bragg_peak_of_the_cations": 0.427, "barriers_ev": {"electrons": 3.834, "holes": 0.571}, "r2scan_gap_at_one_k_point_ev": 0.929, "largest_force_left_ev_angstrom": 0.165, "structure_from_learned_potential": {"lattice_angstrom": [[9.567, 5.524, 0.0], [-9.567, 5.524, 0.0], [0.0, 0.0, 46.695]], "sites_fractional": [["Ga", 0.0027, 0.501, 0.601], ["Ga", 0.1612, 0.8281, 0.6006], ["Ga", 0.0053, 0.9966, 0.6007], ["Ga", 0.1618, 0.3242, 0.6003], ["Ga", 0.3246, 0.6564, 0.6007], ["Ga", 0.324, 0.1672, 0.6016], ["Ga", 0.4891, 0.4939, 0.6038], ["Ga", 0.6645, 0.8306, 0.5947], ["Ga", 0.4979, 0.9961, 0.6042], ["Ga", 0.6649, 0.3359, 0.5999], ["Ga", 0.8332, 0.6657, 0.599], ["Ga", 0.8287, 0.1698, 0.5998], ["N", 0.1671, 0.6655, 0.5862], ["N", 0.3323, 0.9995, 0.5899], ["N", 0.1594, 0.1624, 0.5846], ["N", 0.3285, 0.4915, 0.5871], ["N", 0.4951, 0.8284, 0.5882], ["N", 0.4963, 0.3342, 0.5878], ["N", 0.6597, 0.6602, 0.5879], ["N", 0.8326, 0.9997, 0.5889], ["N", 0.6586, 0.1631, 0.5876], ["N", 0.8355, 0.5005, 0.5867], ["N", 0.9959, 0.8292, 0.5849], ["N", 0.9985, 0.3311, 0.5861], ["Ga", 0.1661, 0.6662, 0.5451], ["Ga", 0.3332, 0.0004, 0.5466], ["Ga", 0.1661, 0.1666, 0.5443], ["Ga", 0.3328, 0.4981, 0.5455], ["Ga", 0.4974, 0.833, 0.5451], ["Ga", 0.4989, 0.3336, 0.5459], ["Ga", 0.6654, 0.6636, 0.5449], ["Ga", 0.8359, 0.0019, 0.5452], ["Ga", 0.665, 0.1661, 0.5456], ["Ga", 0.8345, 0.5, 0.5451], ["Ga", 0.0001, 0.8333, 0.5444], ["Ga", 0.0008, 0.3338, 0.5451], ["N", 0.0, 0.5, 0.5315], ["N", 0.1667, 0.8333, 0.5315], ["N", 0.0, 0.0, 0.5315], ["N", 0.1667, 0.3333, 0.5315], ["N", 0.3333, 0.6667, 0.5315], ["N", 0.3333, 0.1667, 0.5315], ["N", 0.5, 0.5, 0.5315], ["N", 0.6667, 0.8333, 0.5315], ["N", 0.5, 0.0, 0.5315], ["N", 0.6667, 0.3333, 0.5315], ["N", 0.8333, 0.6667, 0.5315], ["N", 0.8333, 0.1667, 0.5315], ["Ga", 0.0, 0.5, 0.4896], ["Ga", 0.1667, 0.8333, 0.4896], ["Ga", 0.0, 0.0, 0.4896], ["Ga", 0.1667, 0.3333, 0.4896], ["Ga", 0.3333, 0.6667, 0.4896], ["Ga", 0.3333, 0.1667, 0.4896], ["Ga", 0.5, 0.5, 0.4896], ["Ga", 0.6667, 0.8333, 0.4896], ["Ga", 0.5, 0.0, 0.4896], ["Ga", 0.6667, 0.3333, 0.4896], ["Ga", 0.8333, 0.6667, 0.4896], ["Ga", 0.8333, 0.1667, 0.4896], ["N", 0.1667, 0.6667, 0.4759], ["N", 0.3333, 1.0, 0.4759], ["N", 0.1667, 0.1667, 0.4759], ["N", 0.3333, 0.5, 0.4759], ["N", 0.5, 0.8333, 0.4759], ["N", 0.5, 0.3333, 0.4759], ["N", 0.6667, 0.6667, 0.4759], ["N", 0.8333, 1.0, 0.4759], ["N", 0.6667, 0.1667, 0.4759], ["N", 0.8333, 0.5, 0.4759], ["N", 0.0, 0.8333, 0.4759], ["N", 1.0, 0.3333, 0.4759], ["Ga", 0.1667, 0.6667, 0.434], ["Ga", 0.3333, 1.0, 0.434], ["Ga", 0.1667, 0.1667, 0.434], ["Ga", 0.3333, 0.5, 0.434], ["Ga", 0.5, 0.8333, 0.434], ["Ga", 0.5, 0.3333, 0.434], ["Ga", 0.6667, 0.6667, 0.434], ["Ga", 0.8333, 1.0, 0.434], ["Ga", 0.6667, 0.1667, 0.434], ["Ga", 0.8333, 0.5, 0.434], ["Ga", 0.0, 0.8333, 0.434], ["Ga", 1.0, 0.3333, 0.434], ["N", 0.0, 0.5, 0.4203], ["N", 0.1667, 0.8333, 0.4203], ["N", 0.0, 0.0, 0.4203], ["N", 0.1667, 0.3333, 0.4203], ["N", 0.3333, 0.6667, 0.4203], ["N", 0.3333, 0.1667, 0.4203], ["N", 0.5, 0.5, 0.4203], ["N", 0.6667, 0.8333, 0.4203], ["N", 0.5, 0.0, 0.4203], ["N", 0.6667, 0.3333, 0.4203], ["N", 0.8333, 0.6667, 0.4203], ["N", 0.8333, 0.1667, 0.4203], ["Ga", 0.0, 0.5, 0.3784], ["Ga", 0.1667, 0.8333, 0.3784], ["Ga", 0.0, 0.0, 0.3784], ["Ga", 0.1667, 0.3333, 0.3784], ["Ga", 0.3333, 0.6667, 0.3784], ["Ga", 0.3333, 0.1667, 0.3784], ["Ga", 0.5, 0.5, 0.3784], ["Ga", 0.6667, 0.8333, 0.3784], ["Ga", 0.5, 0.0, 0.3784], ["Ga", 0.6667, 0.3333, 0.3784], ["Ga", 0.8333, 0.6667, 0.3784], ["Ga", 0.8333, 0.1667, 0.3784], ["N", 0.1667, 0.6667, 0.3647], ["N", 0.3333, 1.0, 0.3647], ["N", 0.1667, 0.1667, 0.3647], ["N", 0.3333, 0.5, 0.3647], ["N", 0.5, 0.8333, 0.3647], ["N", 0.5, 0.3333, 0.3647], ["N", 0.6667, 0.6667, 0.3647], ["N", 0.8333, 1.0, 0.3647], ["N", 0.6667, 0.1667, 0.3647], ["N", 0.8333, 0.5, 0.3647], ["N", 0.0, 0.8333, 0.3647], ["N", 1.0, 0.3333, 0.3647], ["H", 0.3333, 1.0, 0.3428], ["H", 0.1667, 0.1667, 0.3428], ["H", 0.3333, 0.5, 0.3428], ["H", 0.5, 0.8333, 0.3428], ["H", 0.6667, 0.6667, 0.3428], ["H", 0.6667, 0.1667, 0.3428], ["H", 0.8333, 0.5, 0.3428], ["H", 0.0, 0.8333, 0.3428], ["H", 1.0, 0.3333, 0.3428], ["Ga", 0.0035, 0.5041, 0.0018], ["Ga", 0.174, 0.8315, 0.0022], ["Ga", 0.9986, 0.9923, 0.0009], ["Ga", 0.1639, 0.3258, 0.9999], ["Ga", 0.3339, 0.6607, 0.0012], ["Ga", 0.3293, 0.1684, 0.9967], ["Ga", 0.508, 0.513, 0.9997], ["Ga", 0.6671, 0.8354, 0.9987], ["Ga", 0.498, 0.0052, 0.9975], ["Ga", 0.675, 0.3441, 0.0006], ["Ga", 0.8372, 0.6725, 0.003], ["Ga", 0.8353, 0.1648, 0.0067], ["N", 0.1719, 0.6636, 0.016], ["N", 0.3382, 0.0084, 0.0129], ["N", 0.1647, 0.1606, 0.014], ["N", 0.3308, 0.4931, 0.014], ["N", 0.4982, 0.8373, 0.0113], ["N", 0.5025, 0.3381, 0.0106], ["N", 0.6715, 0.676, 0.0153], ["N", 0.8349, 0.0003, 0.0154], ["N", 0.6673, 0.1687, 0.0119], ["N", 0.8368, 0.4996, 0.0162], ["N", 0.0089, 0.8312, 0.0155], ["N", 0.0011, 0.334, 0.0135], ["Ga", 0.1675, 0.6664, 0.0567], ["Ga", 0.3342, 0.0019, 0.0551], ["Ga", 0.1667, 0.1654, 0.0554], ["Ga", 0.3329, 0.4989, 0.0557], ["Ga", 0.4999, 0.8341, 0.0547], ["Ga", 0.4995, 0.334, 0.0545], ["Ga", 0.6671, 0.6679, 0.0562], ["Ga", 0.8336, 0.9983, 0.0567], ["Ga", 0.6652, 0.1666, 0.0559], ["Ga", 0.8339, 0.4999, 0.0568], ["Ga", 0.0013, 0.8329, 0.0565], ["Ga", 0.0021, 0.3351, 0.0563], ["N", 0.0, 0.5, 0.0693], ["N", 0.1667, 0.8333, 0.0693], ["N", 0.0, 0.0, 0.0693], ["N", 0.1667, 0.3333, 0.0693], ["N", 0.3333, 0.6667, 0.0693], ["N", 0.3333, 0.1667, 0.0693], ["N", 0.5, 0.5, 0.0693], ["N", 0.6667, 0.8333, 0.0693], ["N", 0.5, 0.0, 0.0693], ["N", 0.6667, 0.3333, 0.0693], ["N", 0.8333, 0.6667, 0.0693], ["N", 0.8333, 0.1667, 0.0693], ["Ga", 0.0, 0.5, 0.1112], ["Ga", 0.1667, 0.8333, 0.1112], ["Ga", 0.0, 0.0, 0.1112], ["Ga", 0.1667, 0.3333, 0.1112], ["Ga", 0.3333, 0.6667, 0.1112], ["Ga", 0.3333, 0.1667, 0.1112], ["Ga", 0.5, 0.5, 0.1112], ["Ga", 0.6667, 0.8333, 0.1112], ["Ga", 0.5, 0.0, 0.1112], ["Ga", 0.6667, 0.3333, 0.1112], ["Ga", 0.8333, 0.6667, 0.1112], ["Ga", 0.8333, 0.1667, 0.1112], ["N", 0.1667, 0.6667, 0.1249], ["N", 0.3333, 1.0, 0.1249], ["N", 0.1667, 0.1667, 0.1249], ["N", 0.3333, 0.5, 0.1249], ["N", 0.5, 0.8333, 0.1249], ["N", 0.5, 0.3333, 0.1249], ["N", 0.6667, 0.6667, 0.1249], ["N", 0.8333, 1.0, 0.1249], ["N", 0.6667, 0.1667, 0.1249], ["N", 0.8333, 0.5, 0.1249], ["N", 0.0, 0.8333, 0.1249], ["N", 1.0, 0.3333, 0.1249], ["Ga", 0.1667, 0.6667, 0.1669], ["Ga", 0.3333, 1.0, 0.1669], ["Ga", 0.1667, 0.1667, 0.1669], ["Ga", 0.3333, 0.5, 0.1669], ["Ga", 0.5, 0.8333, 0.1669], ["Ga", 0.5, 0.3333, 0.1669], ["Ga", 0.6667, 0.6667, 0.1669], ["Ga", 0.8333, 1.0, 0.1669], ["Ga", 0.6667, 0.1667, 0.1669], ["Ga", 0.8333, 0.5, 0.1669], ["Ga", 0.0, 0.8333, 0.1669], ["Ga", 1.0, 0.3333, 0.1669], ["N", 0.0, 0.5, 0.1806], ["N", 0.1667, 0.8333, 0.1806], ["N", 0.0, 0.0, 0.1806], ["N", 0.1667, 0.3333, 0.1806], ["N", 0.3333, 0.6667, 0.1806], ["N", 0.3333, 0.1667, 0.1806], ["N", 0.5, 0.5, 0.1806], ["N", 0.6667, 0.8333, 0.1806], ["N", 0.5, 0.0, 0.1806], ["N", 0.6667, 0.3333, 0.1806], ["N", 0.8333, 0.6667, 0.1806], ["N", 0.8333, 0.1667, 0.1806], ["Ga", 0.0, 0.5, 0.2225], ["Ga", 0.1667, 0.8333, 0.2225], ["Ga", 0.0, 0.0, 0.2225], ["Ga", 0.1667, 0.3333, 0.2225], ["Ga", 0.3333, 0.6667, 0.2225], ["Ga", 0.3333, 0.1667, 0.2225], ["Ga", 0.5, 0.5, 0.2225], ["Ga", 0.6667, 0.8333, 0.2225], ["Ga", 0.5, 0.0, 0.2225], ["Ga", 0.6667, 0.3333, 0.2225], ["Ga", 0.8333, 0.6667, 0.2225], ["Ga", 0.8333, 0.1667, 0.2225], ["N", 0.1667, 0.6667, 0.2362], ["N", 0.3333, 1.0, 0.2362], ["N", 0.1667, 0.1667, 0.2362], ["N", 0.3333, 0.5, 0.2362], ["N", 0.5, 0.8333, 0.2362], ["N", 0.5, 0.3333, 0.2362], ["N", 0.6667, 0.6667, 0.2362], ["N", 0.8333, 1.0, 0.2362], ["N", 0.6667, 0.1667, 0.2362], ["N", 0.8333, 0.5, 0.2362], ["N", 0.0, 0.8333, 0.2362], ["N", 1.0, 0.3333, 0.2362], ["H", 0.3333, 1.0, 0.258], ["H", 0.1667, 0.1667, 0.258], ["H", 0.3333, 0.5, 0.258], ["H", 0.5, 0.8333, 0.258], ["H", 0.6667, 0.6667, 0.258], ["H", 0.6667, 0.1667, 0.258], ["H", 0.8333, 0.5, 0.258], ["H", 0.0, 0.8333, 0.258], ["H", 1.0, 0.3333, 0.258], ["O", 0.2222, 0.1271, 0.7662], ["Si", 0.2595, 0.4143, 0.7201], ["O", 0.5984, 0.6335, 0.7485], ["N", 0.6782, 0.9702, 0.8814], ["O", 0.3005, 0.9637, 0.9138], ["Si", 0.6377, 0.2215, 0.9358], ["O", 0.1647, 0.2242, 0.8095], ["Si", 0.8155, 0.898, 0.9447], ["N", 0.0603, 0.987, 0.6382], ["O", 0.0118, 0.885, 0.9041], ["Si", 0.003, 0.821, 0.6499], ["O", 0.7623, 0.8985, 0.8311], ["O", 0.2912, 0.6164, 0.9598], ["N", 0.9396, 0.32, 0.6862], ["Si", 0.0082, 0.7627, 0.7156], ["Si", 0.5154, 0.4624, 0.7521], ["Si", 0.8047, 0.002, 0.8576], ["N", 0.3058, 0.1666, 0.9558], ["O", 0.8127, 0.1305, 0.7825], ["Si", 0.6709, 0.1373, 0.7829], ["O", 0.5152, 0.6049, 0.9665], ["N", 0.5237, 0.028, 0.8023], ["O", 0.7935, 0.9061, 0.7269], ["Si", 0.1735, 0.6675, 0.9502], ["O", 0.0672, 0.6553, 0.7182], ["O", 0.106, 0.2802, 0.6407], ["Hf", 0.6189, 0.6868, 0.8265], ["Si", 0.1658, 0.9637, 0.7605], ["Si", 0.3804, 0.0956, 0.9348], ["O", 0.2969, 0.2289, 0.6356], ["Si", 0.4287, 0.928, 0.7737], ["O", 0.5113, 0.0876, 0.957], ["O", 0.2986, 0.4944, 0.688], ["O", 0.7083, 0.2961, 0.7876], ["Hf", 0.8819, 0.0944, 0.7042], ["O", 0.2962, 0.6018, 0.6377], ["O", 0.8615, 0.7083, 0.7332], ["O", 0.6791, 0.3793, 0.6379], ["O", 0.8324, 0.2111, 0.6385], ["O", 0.5, 0.5423, 0.6447], ["O", 0.4171, 0.1417, 0.7205], ["O", 0.4972, 0.754, 0.6721], ["O", 0.0086, 0.0979, 0.6782], ["O", 0.012, 0.4705, 0.6392], ["O", 0.7367, 0.2019, 0.915], ["O", 0.272, 0.9426, 0.8282], ["Si", 0.0141, 0.0355, 0.9018], ["Si", 0.2348, 0.2621, 0.9393], ["Hf", 0.7026, 0.1898, 0.8715], ["O", 0.6267, 0.5127, 0.8383], ["O", 0.5636, 0.0504, 0.7516], ["O", 0.0937, 0.2923, 0.7226], ["Si", 0.7786, 0.4308, 0.7657], ["O", 0.251, 0.1818, 0.6862], ["Hf", 0.0322, 0.4609, 0.7202], ["O", 0.9973, 0.7264, 0.8264], ["O", 0.2307, 0.818, 0.9658], ["O", 0.4061, 0.8374, 0.8826], ["O", 0.1051, 0.7695, 0.6371], ["O", 0.816, 0.4977, 0.6856], ["O", 0.3396, 0.4271, 0.9294], ["O", 0.7302, 0.356, 0.9576], ["Si", 0.8604, 0.5329, 0.9502], ["Si", 0.1598, 0.7791, 0.8345], ["O", 0.7634, 0.7605, 0.924], ["O", 0.164, 0.171, 0.9102], ["Si", 0.5244, 0.0846, 0.7177], ["O", 0.1312, 0.2734, 0.9623], ["O", 0.714, 0.0044, 0.6796], ["O", 0.3983, 0.7764, 0.7682], ["O", 0.1899, 0.6882, 0.9166], ["Hf", 0.2741, 0.5951, 0.7888], ["O", 0.1195, 0.9163, 0.7282], ["Si", 0.9186, 0.7203, 0.796], ["O", 0.7734, 0.7135, 0.799], ["Si", 0.265, 0.8216, 0.8951], ["O", 0.6725, 0.6656, 0.6954], ["N", 0.011, 0.5456, 0.9622], ["O", 0.4126, 0.3928, 0.7804], ["Si", 0.9897, 0.3245, 0.6516], ["N", 0.7728, 0.3929, 0.8666], ["O", 0.2383, 0.5217, 0.7423], ["Hf", 0.6786, 0.5398, 0.6672], ["O", 0.5166, 0.1235, 0.8543], ["O", 0.0366, 0.8634, 0.7808], ["O", 0.673, 0.2001, 0.7069], ["O", 0.435, 0.6144, 0.8081], ["O", 0.5188, 0.98, 0.643], ["Si", 0.7418, 0.5155, 0.8586], ["O", 0.5131, 0.2262, 0.9179], ["Si", 0.2999, 0.2358, 0.7927], ["Si", 0.1523, 0.1476, 0.6567], ["O", 0.2961, 0.9417, 0.7674], ["O", 0.8081, 0.6681, 0.8742], ["O", 0.8893, 0.6048, 0.9192], ["O", 0.6396, 0.423, 0.7518], ["O", 0.6926, 0.9044, 0.9621], ["O", 0.5397, 0.3449, 0.6835], ["O", 0.4655, 0.9438, 0.6992], ["O", 0.5418, 0.6995, 0.8644], ["Si", 0.7314, 0.7374, 0.7266], ["O", 0.3963, 0.193, 0.8116], ["O", 0.4839, 0.7133, 0.9174], ["O", 0.2136, 0.6885, 0.8173], ["O", 0.9263, 0.8975, 0.9677], ["N", 0.3914, 0.3782, 0.7257], ["O", 0.9043, 0.0354, 0.925], ["Si", 0.414, 0.5894, 0.9403], ["O", 0.8509, 0.1673, 0.8447], ["O", 0.8716, 0.3928, 0.7445], ["O", 0.0807, 0.4144, 0.7971], ["O", 0.8882, 0.5721, 0.7817], ["O", 0.1544, 0.7762, 0.8694], ["O", 0.9609, 0.0423, 0.8701], ["Hf", 0.9859, 0.2268, 0.8081], ["Si", 0.8704, 0.7307, 0.9053], ["Si", 0.5495, 0.9193, 0.6722], ["O", 0.8372, 0.7016, 0.6387], ["Si", 0.536, 0.8072, 0.8863], ["O", 0.9852, 0.8012, 0.6838], ["Si", 0.3962, 0.595, 0.6614], ["Si", 0.428, 0.0756, 0.8252], ["O", 0.7816, 0.596, 0.9681], ["Si", 0.3992, 0.2603, 0.7023], ["Hf", 0.7495, 0.3115, 0.6715]]}, "structure_after_r2scan": {"lattice_angstrom": [[9.567, 5.524, 0.0], [-9.567, 5.524, 0.0], [0.0, 0.0, 46.695]], "sites_fractional": [["Ga", 0.0041, 0.5025, 0.6004], ["Ga", 0.1629, 0.8299, 0.6006], ["Ga", 0.0073, 0.9996, 0.6005], ["Ga", 0.1637, 0.3261, 0.6005], ["Ga", 0.3266, 0.6601, 0.6006], ["Ga", 0.326, 0.1701, 0.6016], ["Ga", 0.4902, 0.4965, 0.604], ["Ga", 0.6657, 0.8321, 0.5952], ["Ga", 0.5002, 0.999, 0.6041], ["Ga", 0.6666, 0.3385, 0.6001], ["Ga", 0.8352, 0.6682, 0.5991], ["Ga", 0.8303, 0.1725, 0.6002], ["N", 0.1684, 0.6677, 0.586], ["N", 0.3339, 0.002, 0.5899], ["N", 0.1613, 0.1649, 0.5844], ["N", 0.3296, 0.4943, 0.5873], ["N", 0.4972, 0.8314, 0.588], ["N", 0.4979, 0.3367, 0.5878], ["N", 0.6613, 0.6618, 0.5878], ["N", 0.8336, 0.0018, 0.5889], ["N", 0.6605, 0.1659, 0.5876], ["N", 0.837, 0.5028, 0.5866], ["N", 0.9977, 0.8316, 0.5849], ["N", 0.0, 0.3325, 0.5859], ["Ga", 0.1663, 0.6665, 0.5451], ["Ga", 0.3335, 0.0008, 0.5468], ["Ga", 0.1662, 0.167, 0.5443], ["Ga", 0.3328, 0.4982, 0.5457], ["Ga", 0.4977, 0.8333, 0.5453], ["Ga", 0.4992, 0.334, 0.5461], ["Ga", 0.6654, 0.6638, 0.5451], ["Ga", 0.8358, 0.0022, 0.5454], ["Ga", 0.6652, 0.1665, 0.5458], ["Ga", 0.8346, 0.5003, 0.5452], ["Ga", 0.0002, 0.8334, 0.5445], ["Ga", 0.001, 0.3337, 0.5451], ["N", 0.0, 0.5, 0.5315], ["N", 0.1667, 0.8333, 0.5315], ["N", 0.0, 0.0, 0.5315], ["N", 0.1667, 0.3333, 0.5315], ["N", 0.3333, 0.6667, 0.5315], ["N", 0.3333, 0.1667, 0.5315], ["N", 0.5, 0.5, 0.5315], ["N", 0.6667, 0.8333, 0.5315], ["N", 0.5, 0.0, 0.5315], ["N", 0.6667, 0.3333, 0.5315], ["N", 0.8333, 0.6667, 0.5315], ["N", 0.8333, 0.1667, 0.5315], ["Ga", 0.0, 0.5, 0.4896], ["Ga", 0.1667, 0.8333, 0.4896], ["Ga", 0.0, 0.0, 0.4896], ["Ga", 0.1667, 0.3333, 0.4896], ["Ga", 0.3333, 0.6667, 0.4896], ["Ga", 0.3333, 0.1667, 0.4896], ["Ga", 0.5, 0.5, 0.4896], ["Ga", 0.6667, 0.8333, 0.4896], ["Ga", 0.5, 0.0, 0.4896], ["Ga", 0.6667, 0.3333, 0.4896], ["Ga", 0.8333, 0.6667, 0.4896], ["Ga", 0.8333, 0.1667, 0.4896], ["N", 0.1667, 0.6667, 0.4759], ["N", 0.3333, 1.0, 0.4759], ["N", 0.1667, 0.1667, 0.4759], ["N", 0.3333, 0.5, 0.4759], ["N", 0.5, 0.8333, 0.4759], ["N", 0.5, 0.3333, 0.4759], ["N", 0.6667, 0.6667, 0.4759], ["N", 0.8333, 1.0, 0.4759], ["N", 0.6667, 0.1667, 0.4759], ["N", 0.8333, 0.5, 0.4759], ["N", 0.0, 0.8333, 0.4759], ["N", 1.0, 0.3333, 0.4759], ["Ga", 0.1667, 0.6667, 0.434], ["Ga", 0.3333, 1.0, 0.434], ["Ga", 0.1667, 0.1667, 0.434], ["Ga", 0.3333, 0.5, 0.434], ["Ga", 0.5, 0.8333, 0.434], ["Ga", 0.5, 0.3333, 0.434], ["Ga", 0.6667, 0.6667, 0.434], ["Ga", 0.8333, 1.0, 0.434], ["Ga", 0.6667, 0.1667, 0.434], ["Ga", 0.8333, 0.5, 0.434], ["Ga", 0.0, 0.8333, 0.434], ["Ga", 1.0, 0.3333, 0.434], ["N", 0.0, 0.5, 0.4203], ["N", 0.1667, 0.8333, 0.4203], ["N", 0.0, 0.0, 0.4203], ["N", 0.1667, 0.3333, 0.4203], ["N", 0.3333, 0.6667, 0.4203], ["N", 0.3333, 0.1667, 0.4203], ["N", 0.5, 0.5, 0.4203], ["N", 0.6667, 0.8333, 0.4203], ["N", 0.5, 0.0, 0.4203], ["N", 0.6667, 0.3333, 0.4203], ["N", 0.8333, 0.6667, 0.4203], ["N", 0.8333, 0.1667, 0.4203], ["Ga", 0.0, 0.5, 0.3784], ["Ga", 0.1667, 0.8333, 0.3784], ["Ga", 0.0, 0.0, 0.3784], ["Ga", 0.1667, 0.3333, 0.3784], ["Ga", 0.3333, 0.6667, 0.3784], ["Ga", 0.3333, 0.1667, 0.3784], ["Ga", 0.5, 0.5, 0.3784], ["Ga", 0.6667, 0.8333, 0.3784], ["Ga", 0.5, 0.0, 0.3784], ["Ga", 0.6667, 0.3333, 0.3784], ["Ga", 0.8333, 0.6667, 0.3784], ["Ga", 0.8333, 0.1667, 0.3784], ["N", 0.1667, 0.6667, 0.3647], ["N", 0.3333, 1.0, 0.3647], ["N", 0.1667, 0.1667, 0.3647], ["N", 0.3333, 0.5, 0.3647], ["N", 0.5, 0.8333, 0.3647], ["N", 0.5, 0.3333, 0.3647], ["N", 0.6667, 0.6667, 0.3647], ["N", 0.8333, 1.0, 0.3647], ["N", 0.6667, 0.1667, 0.3647], ["N", 0.8333, 0.5, 0.3647], ["N", 0.0, 0.8333, 0.3647], ["N", 1.0, 0.3333, 0.3647], ["H", 0.3333, 1.0, 0.3428], ["H", 0.1667, 0.1667, 0.3428], ["H", 0.3333, 0.5, 0.3428], ["H", 0.5, 0.8333, 0.3428], ["H", 0.6667, 0.6667, 0.3428], ["H", 0.6667, 0.1667, 0.3428], ["H", 0.8333, 0.5, 0.3428], ["H", 0.0, 0.8333, 0.3428], ["H", 1.0, 0.3333, 0.3428], ["Ga", 0.003, 0.5051, 0.0012], ["Ga", 0.1737, 0.8326, 0.0019], ["Ga", 0.9981, 0.9932, 0.0005], ["Ga", 0.1639, 0.3267, 0.9996], ["Ga", 0.3334, 0.6611, 0.0007], ["Ga", 0.3287, 0.1692, 0.9963], ["Ga", 0.5076, 0.5142, 0.9995], ["Ga", 0.6665, 0.8357, 0.9982], ["Ga", 0.498, 0.0061, 0.9973], ["Ga", 0.6745, 0.3446, 0.0001], ["Ga", 0.8362, 0.6722, 0.003], ["Ga", 0.8351, 0.1647, 0.0058], ["N", 0.1718, 0.6646, 0.0157], ["N", 0.3381, 0.0092, 0.0128], ["N", 0.1646, 0.1616, 0.0139], ["N", 0.3306, 0.4942, 0.014], ["N", 0.4979, 0.8374, 0.0112], ["N", 0.5025, 0.3392, 0.0105], ["N", 0.6709, 0.6765, 0.0153], ["N", 0.8346, 0.0005, 0.0153], ["N", 0.6675, 0.1697, 0.0118], ["N", 0.8365, 0.5, 0.016], ["N", 0.0081, 0.8319, 0.0152], ["N", 0.0008, 0.3347, 0.0133], ["Ga", 0.1674, 0.6665, 0.0564], ["Ga", 0.3341, 0.0021, 0.0549], ["Ga", 0.1667, 0.1655, 0.0552], ["Ga", 0.3327, 0.499, 0.0555], ["Ga", 0.4999, 0.8341, 0.0545], ["Ga", 0.4995, 0.3342, 0.0543], ["Ga", 0.667, 0.6682, 0.0561], ["Ga", 0.8336, 0.9984, 0.0565], ["Ga", 0.6653, 0.1668, 0.0556], ["Ga", 0.8339, 0.4999, 0.0566], ["Ga", 0.0013, 0.8331, 0.0562], ["Ga", 0.0019, 0.3351, 0.0559], ["N", 0.0, 0.5, 0.0693], ["N", 0.1667, 0.8333, 0.0693], ["N", 0.0, 0.0, 0.0693], ["N", 0.1667, 0.3333, 0.0693], ["N", 0.3333, 0.6667, 0.0693], ["N", 0.3333, 0.1667, 0.0693], ["N", 0.5, 0.5, 0.0693], ["N", 0.6667, 0.8333, 0.0693], ["N", 0.5, 0.0, 0.0693], ["N", 0.6667, 0.3333, 0.0693], ["N", 0.8333, 0.6667, 0.0693], ["N", 0.8333, 0.1667, 0.0693], ["Ga", 0.0, 0.5, 0.1112], ["Ga", 0.1667, 0.8333, 0.1112], ["Ga", 0.0, 0.0, 0.1112], ["Ga", 0.1667, 0.3333, 0.1112], ["Ga", 0.3333, 0.6667, 0.1112], ["Ga", 0.3333, 0.1667, 0.1112], ["Ga", 0.5, 0.5, 0.1112], ["Ga", 0.6667, 0.8333, 0.1112], ["Ga", 0.5, 0.0, 0.1112], ["Ga", 0.6667, 0.3333, 0.1112], ["Ga", 0.8333, 0.6667, 0.1112], ["Ga", 0.8333, 0.1667, 0.1112], ["N", 0.1667, 0.6667, 0.1249], ["N", 0.3333, 1.0, 0.1249], ["N", 0.1667, 0.1667, 0.1249], ["N", 0.3333, 0.5, 0.1249], ["N", 0.5, 0.8333, 0.1249], ["N", 0.5, 0.3333, 0.1249], ["N", 0.6667, 0.6667, 0.1249], ["N", 0.8333, 1.0, 0.1249], ["N", 0.6667, 0.1667, 0.1249], ["N", 0.8333, 0.5, 0.1249], ["N", 0.0, 0.8333, 0.1249], ["N", 1.0, 0.3333, 0.1249], ["Ga", 0.1667, 0.6667, 0.1669], ["Ga", 0.3333, 1.0, 0.1669], ["Ga", 0.1667, 0.1667, 0.1669], ["Ga", 0.3333, 0.5, 0.1669], ["Ga", 0.5, 0.8333, 0.1669], ["Ga", 0.5, 0.3333, 0.1669], ["Ga", 0.6667, 0.6667, 0.1669], ["Ga", 0.8333, 1.0, 0.1669], ["Ga", 0.6667, 0.1667, 0.1669], ["Ga", 0.8333, 0.5, 0.1669], ["Ga", 0.0, 0.8333, 0.1669], ["Ga", 1.0, 0.3333, 0.1669], ["N", 0.0, 0.5, 0.1806], ["N", 0.1667, 0.8333, 0.1806], ["N", 0.0, 0.0, 0.1806], ["N", 0.1667, 0.3333, 0.1806], ["N", 0.3333, 0.6667, 0.1806], ["N", 0.3333, 0.1667, 0.1806], ["N", 0.5, 0.5, 0.1806], ["N", 0.6667, 0.8333, 0.1806], ["N", 0.5, 0.0, 0.1806], ["N", 0.6667, 0.3333, 0.1806], ["N", 0.8333, 0.6667, 0.1806], ["N", 0.8333, 0.1667, 0.1806], ["Ga", 0.0, 0.5, 0.2225], ["Ga", 0.1667, 0.8333, 0.2225], ["Ga", 0.0, 0.0, 0.2225], ["Ga", 0.1667, 0.3333, 0.2225], ["Ga", 0.3333, 0.6667, 0.2225], ["Ga", 0.3333, 0.1667, 0.2225], ["Ga", 0.5, 0.5, 0.2225], ["Ga", 0.6667, 0.8333, 0.2225], ["Ga", 0.5, 0.0, 0.2225], ["Ga", 0.6667, 0.3333, 0.2225], ["Ga", 0.8333, 0.6667, 0.2225], ["Ga", 0.8333, 0.1667, 0.2225], ["N", 0.1667, 0.6667, 0.2362], ["N", 0.3333, 1.0, 0.2362], ["N", 0.1667, 0.1667, 0.2362], ["N", 0.3333, 0.5, 0.2362], ["N", 0.5, 0.8333, 0.2362], ["N", 0.5, 0.3333, 0.2362], ["N", 0.6667, 0.6667, 0.2362], ["N", 0.8333, 1.0, 0.2362], ["N", 0.6667, 0.1667, 0.2362], ["N", 0.8333, 0.5, 0.2362], ["N", 0.0, 0.8333, 0.2362], ["N", 1.0, 0.3333, 0.2362], ["H", 0.3333, 1.0, 0.258], ["H", 0.1667, 0.1667, 0.258], ["H", 0.3333, 0.5, 0.258], ["H", 0.5, 0.8333, 0.258], ["H", 0.6667, 0.6667, 0.258], ["H", 0.6667, 0.1667, 0.258], ["H", 0.8333, 0.5, 0.258], ["H", 0.0, 0.8333, 0.258], ["H", 1.0, 0.3333, 0.258], ["O", 0.2321, 0.1368, 0.7663], ["Si", 0.265, 0.4262, 0.72], ["O", 0.6032, 0.6457, 0.7482], ["N", 0.6796, 0.9759, 0.8815], ["O", 0.3015, 0.9673, 0.9137], ["Si", 0.6384, 0.2253, 0.9356], ["O", 0.1674, 0.2381, 0.8081], ["Si", 0.8189, 0.9047, 0.9441], ["N", 0.0635, 0.9946, 0.6381], ["O", 0.0109, 0.89, 0.903], ["Si", 0.0067, 0.8287, 0.65], ["O", 0.7577, 0.9032, 0.8308], ["O", 0.2905, 0.6193, 0.9596], ["N", 0.9436, 0.3312, 0.6862], ["Si", 0.0134, 0.7743, 0.7157], ["Si", 0.5217, 0.4744, 0.7516], ["Si", 0.8031, 0.0078, 0.8571], ["N", 0.3059, 0.1701, 0.9554], ["O", 0.8145, 0.1441, 0.7826], ["Si", 0.6719, 0.1501, 0.7831], ["O", 0.5139, 0.6079, 0.9666], ["N", 0.5246, 0.0422, 0.8026], ["O", 0.7991, 0.9165, 0.7265], ["Si", 0.1728, 0.6702, 0.9497], ["O", 0.0732, 0.6673, 0.7176], ["O", 0.1078, 0.2863, 0.6407], ["Hf", 0.6179, 0.6903, 0.8266], ["Si", 0.1689, 0.9722, 0.7607], ["Si", 0.3809, 0.0989, 0.9346], ["O", 0.2978, 0.2372, 0.6347], ["Si", 0.4312, 0.937, 0.7744], ["O", 0.5115, 0.0912, 0.9568], ["O", 0.3035, 0.5079, 0.688], ["O", 0.7099, 0.3093, 0.7869], ["Hf", 0.8898, 0.1062, 0.7047], ["O", 0.3051, 0.6183, 0.6381], ["O", 0.8664, 0.7188, 0.7329], ["O", 0.6809, 0.3846, 0.6377], ["O", 0.8356, 0.2197, 0.6384], ["O", 0.504, 0.5525, 0.6446], ["O", 0.4201, 0.1521, 0.7208], ["O", 0.5077, 0.7674, 0.6723], ["O", 0.0117, 0.106, 0.6782], ["O", 0.0192, 0.4785, 0.6384], ["O", 0.7407, 0.2093, 0.9153], ["O", 0.2732, 0.955, 0.829], ["Si", 0.0139, 0.041, 0.9008], ["Si", 0.2345, 0.2653, 0.9389], ["Hf", 0.7048, 0.1979, 0.8715], ["O", 0.624, 0.5135, 0.838], ["O", 0.5646, 0.0596, 0.7519], ["O", 0.0993, 0.3027, 0.722], ["Si", 0.7843, 0.4438, 0.765], ["O", 0.2568, 0.1924, 0.6856], ["Hf", 0.0395, 0.474, 0.7201], ["O", 0.0014, 0.7399, 0.826], ["O", 0.228, 0.82, 0.9654], ["O", 0.4068, 0.8406, 0.8824], ["O", 0.1097, 0.778, 0.6373], ["O", 0.8203, 0.507, 0.6847], ["O", 0.3405, 0.4306, 0.9292], ["O", 0.7281, 0.3604, 0.9576], ["Si", 0.8604, 0.5373, 0.9497], ["Si", 0.1625, 0.7909, 0.8344], ["O", 0.7644, 0.766, 0.9237], ["O", 0.1643, 0.1755, 0.9097], ["Si", 0.5279, 0.0953, 0.7183], ["O", 0.132, 0.2776, 0.962], ["O", 0.72, 0.0216, 0.6802], ["O", 0.4088, 0.7877, 0.769], ["O", 0.1909, 0.6916, 0.9162], ["Hf", 0.2775, 0.6069, 0.7889], ["O", 0.125, 0.9279, 0.7281], ["Si", 0.921, 0.7312, 0.7959], ["O", 0.7729, 0.7181, 0.7993], ["Si", 0.2662, 0.8253, 0.8947], ["O", 0.678, 0.6755, 0.6952], ["N", 0.0102, 0.5474, 0.9616], ["O", 0.4201, 0.4031, 0.7799], ["Si", 0.9926, 0.333, 0.6518], ["N", 0.7798, 0.4001, 0.8658], ["O", 0.2414, 0.5322, 0.7424], ["Hf", 0.6825, 0.5488, 0.6673], ["O", 0.5176, 0.133, 0.8553], ["O", 0.035, 0.8754, 0.7803], ["O", 0.6769, 0.2119, 0.7079], ["O", 0.4328, 0.6176, 0.8085], ["O", 0.5245, 0.9891, 0.6429], ["Si", 0.7393, 0.517, 0.8583], ["O", 0.5138, 0.2293, 0.9176], ["Si", 0.3052, 0.2478, 0.7926], ["Si", 0.1552, 0.1557, 0.6566], ["O", 0.2927, 0.94, 0.7679], ["O", 0.8052, 0.6704, 0.8739], ["O", 0.8896, 0.6102, 0.9189], ["O", 0.6473, 0.4372, 0.7503], ["O", 0.6967, 0.9106, 0.9621], ["O", 0.5431, 0.352, 0.683], ["O", 0.4695, 0.9562, 0.699], ["O", 0.5432, 0.7029, 0.8649], ["Si", 0.7365, 0.7479, 0.7264], ["O", 0.3983, 0.2062, 0.8129], ["O", 0.4848, 0.7183, 0.9177], ["O", 0.2183, 0.703, 0.8169], ["O", 0.9325, 0.9063, 0.9666], ["N", 0.3979, 0.3914, 0.7251], ["O", 0.9048, 0.0409, 0.9241], ["Si", 0.4143, 0.5932, 0.94], ["O", 0.8487, 0.1732, 0.8445], ["O", 0.8781, 0.4058, 0.7441], ["O", 0.0801, 0.4263, 0.7971], ["O", 0.894, 0.5851, 0.7811], ["O", 0.1555, 0.7818, 0.8693], ["O", 0.9615, 0.0495, 0.8692], ["Hf", 0.9879, 0.24, 0.8083], ["Si", 0.8701, 0.7355, 0.9047], ["Si", 0.5556, 0.9319, 0.6726], ["O", 0.8411, 0.7086, 0.6385], ["Si", 0.5388, 0.8133, 0.8863], ["O", 0.9888, 0.8105, 0.6838], ["Si", 0.4036, 0.6087, 0.6617], ["Si", 0.4293, 0.0878, 0.8261], ["O", 0.7838, 0.6022, 0.9677], ["Si", 0.4035, 0.2704, 0.7023], ["Hf", 0.7508, 0.3184, 0.6719]]}, "definitions": "The barrier for holes is the channel's valence edge less the insulator's, and that for electrons is the insulator's conduction edge less the channel's. By our own rule, the glass's valence edge passes over one filled level for every 20 anions, which in oxides usually puts it 0.2 to 0.7 eV under the highest, and with nitrogen can put it further. Its conduction edge passes over up to as many empty levels that are spread over fewer than ten atoms.", "run_times": ["r²SCAN and HSE06 on the channel's crystal (4 atoms): 11 s on 16 vCPUs (Intel Xeon).", "melt, quench and vibrations of the glass with PET-MAD, 6 runs (116 atoms): 3,209 to 3,481 s each on 4 vCPUs (AMD EPYC).", "r²SCAN relaxation of the glass in the DFT code, 6 runs (116 atoms): 228 to 942 s each on 16 vCPUs (AMD EPYC, Intel Xeon).", "levels of the glass in the DFT code, once with HSE06 and twice with dielectric-dependent PBE0, 6 runs (116 atoms): 462 to 1,252 s each on 16 vCPUs (AMD EPYC, Intel Xeon).", "melt and quench of the insulator on the channel with PET-MAD, 10 runs (293 atoms): 1,314 to 7,135 s each on 16 vCPUs (AMD EPYC, Intel Xeon).", "r²SCAN relaxation of the stack in the DFT code, 10 runs (383 atoms): 347 to 635 s each on 16 vCPUs (AMD EPYC, Intel Xeon)."]}